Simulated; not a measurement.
{"formula": "Ba2NF", "space_group": "R-3m", "property": "surface energy and band edges", "of": {"face": "(0 1 -1 2)", "termination": "Ba, with NF at 1.58 Å beneath it as cut"}, "method": {"name": "r²SCAN on a slab", "program": "dft"}, "notes": ["The cut parts a slightly buckled plane of atoms, and a face that ends in the whole plane can have very different values.", "The cut breaks 14.2 Ba–F (2.94 Å) and 7.1 Ba–N (2.75 Å) bonds per nm², for the two new faces together.", "The slab is bare and stoichiometric. A learned potential (PET-OMat) chose its cut and starting positions, from which r²SCAN relaxed it.", "The remaining notes are on the crystal's structure and ground state.", "The gap in r²SCAN is typically 20 to 30% too narrow, by our tests."], "caution": "Some of these results are doubtful; see the notes after them.", "structure": {"cell": {"a": 3.995, "c": 19.917}, "sites": [["Ba", "6c", 0, 0, 0.2578], ["N", "3a", 0, 0, 0], ["F", "3b", 0, 0, 0.5]], "relaxed_in": "r²SCAN", "starting_structure": "a calculated one from the Materials Project", "slab": {"atoms": 20, "thickness_A": 16.3, "surface_cell": {"a": 4.0, "b": 7.03, "gamma": 90.0}}}, "values": {"surface_energy_J_per_m2": null, "ionisation_energy_eV": null, "electron_affinity_eV": null}, "ground_state": {"method": "r²SCAN", "program": "dft", "energy_above_hull_meV_per_atom": 0, "magnetic_order": "none"}, "notes_on_the_results": {"notes": ["More than 3.5 Å below the face, neighbouring atoms move 0.5 Å against each other as the slab relaxes, so it may no longer be a piece of this crystal. So its figures are unreliable, and none is given as a value.", "The remaining notes are on the crystal's structure and ground state.", "Learned potentials relaxed some other structures of this formula and put them higher, and DFT didn't calculate them, so one may still be lower."], "on_the_method": {"known_error": "None applies, since it gives no value."}}, "run_times": {"this_property": ["The learned potential PET-OMat, first guess at the structure, which DFT may not use (4 atoms): 9 s on 4 vCPUs (AMD EPYC).", "The learned potential PET-OMat, screening and relaxations of candidate slabs, 3 runs (at most 128 atoms): from 23 s (1 face) to 1.7 min (13 faces) on 16 vCPUs, summing to 2.7 min.", "r²SCAN relaxation in a fixed cell, 5 runs (cell with vacuum): from 9 s (16 atoms, 15 k-points, 5 steps) to 40 s (24 atoms, 10 k-points, 5 steps) on 16 vCPUs (AMD EPYC), summing to 1.7 min.", "r²SCAN single point, 8 runs: from 4 s (8 atoms, 72 k-points) to 30 s (16 atoms, 18 k-points, cell with vacuum) on 4 vCPUs, summing to 2.5 min.", "r²SCAN single point, 2 runs (cell with vacuum): 14 s (20 atoms, 32 k-points) and 16 s (32 atoms, 18 k-points) on 16 vCPUs (AMD EPYC).", "r²SCAN single point with band energies, 2 runs (18 k-points, bands at 26 k-points, cell with vacuum): 26 s (24 atoms) and 30 s (32 atoms) on 16 vCPUs (AMD EPYC).", "r²SCAN single point with band energies, 2 runs (4 atoms, bands at 1 k-point): 6 s (108 k-points) and 7 s (196 k-points) on 4 vCPUs (AMD EPYC).", "HSE06 single point with band energies (4 atoms, 196 k-points, bands at 1 k-point): 13 s on 16 vCPUs (AMD EPYC).", "HSE06 single point, 2 runs (8 k-points, cell with vacuum): 2.0 min (16 atoms) and 4.7 min (24 atoms) on 16 vCPUs (AMD EPYC).", "Together these used 3.6 vCPU-hours.", "These runs were for 3 cuts of its faces together."]}}